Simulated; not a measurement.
{"formula": "Sr2Pd6AlAs", "space_group": "R-3m", "property": "optical response and colour of a metal", "method": {"name": "r²SCAN", "program": "dft", "known_error": "In our tests on 21 metals, its reflectance near 633 nm missed the measured one by 4 percentage points in the median, but by 19 to 28 in copper, TiN and AuAl₂, and in an earlier test by 38 in VN."}, "notes": ["The spectrum is that of independent particles, without local fields or spin–orbit coupling. The free electrons' damping isn't calculated, but taken as 0.1 eV. The transitions between bands are smeared by 0.1 eV, and their lifetimes, which would smooth peaks and dips, are left out.", "A reflectance is a flat surface's at normal incidence, and the colour is that of its mirror reflection in daylight. They and ε are means over polarisations. The film is free-standing and has that mean ε, and the sunlight is AM1.5G. The sphere is far smaller than the wavelength, and a value for a range is a mean over photon energy."], "caution": "Some of these results are doubtful; see the notes after them.", "structure": {"cell": {"a": 6.633, "c": 16.619}, "sites": [["Sr", "6c", 0, 0, 0.2824], ["Pd", "18h", 0.1365, 0.8635, 0.1141], ["Al", "3a", 0, 0, 0], ["As", "3b", 0, 0, 0.5]], "relaxed_in": "r²SCAN", "starting_structure": "a calculated one from the Alexandria database"}, "values": {"unscreened_plasma_energy_of_free_electrons_eV": null, "polarisation_of_plasmon_and_onset": "none, as they are those of the mean ε", "lowest_plasmon_eV": null, "interband_onset_eV": null, "reflectance_percent": {"450 nm": 49, "550 nm": 51, "633 nm": 51, "650 nm": 52}, "permittivity_at_633_nm": {"ε1": 0.03, "ε2": 16}, "interband_ε2": {"0.5 eV": 39, "0.75 eV": 46, "1 eV": 41, "1.25 eV": 29, "1.5 eV": 22, "2 eV": 16, "3 eV": 9.6, "5 eV": 4.7}, "colour_CIELAB": {"L*": 76, "a*": -1, "b*": 1, "C*": 2}, "sunlight_absorbed_by_an_opaque_piece_percent": 45, "daylight_through_a_10_nm_film_percent": 29, "width_of_hyperbolic_range_eV": 0.0, "absorption_of_a_small_sphere_in_water_um2_per_um3": {"400 to 700 nm": 21, "700 to 1350 nm": 5.0}, "mean_interband_ε2_from_800_to_2500_nm": 36}, "ground_state": {"method": "r²SCAN", "program": "dft", "energy_above_hull_meV_per_atom": 103, "magnetic_order": "none"}, "notes_on_the_results": {"notes": ["In this method it is a semimetal, whose few free carriers depend on how the Fermi level is smeared. Their plasma energy comes out about 1.0 eV (1.1 across c and 0.8 along c), which is too rough to count as a value, and the plasmon gets none either.", "Up to 8 eV, the mean ε₂ of the transitions between bands has a local peak of 46 at 0.7 eV. It is already over 1 at 0.3 eV, the lowest energy that is looked at, so no onset is given.", "At 633 nm, by axis, ε is −1.7 + 13i across c and 3.5 + 24i along c. Depending on the polarisation, it reflects 49% across c and 54% along c, a contrast of 5 points.", "Between 0.5 and 5 eV, a small sphere of it in water absorbs with its most prominent peak at 3.74 eV, where its cross-section for each volume is 71 μm² per μm³ and ε is −1.7 + 4.6i for the polarisation that absorbs most. The sphere's plasmon needs ε₁ near −3.5 and a small ε₂.", "From 1.09 eV to 2.24 eV, ε₁ is negative for one polarisation and positive for another, and that is the widest of several such stretches. But to count as hyperbolic it has to be larger in size than ε₂ in both, and no such range is 0.05 eV wide. Within that stretch it comes nearest at 1.68 eV, where ε is −7.1 + 17i across c and 12 + 23i along c.", "The remaining notes are on the crystal's structure and ground state.", "The ground state's bands, in r²SCAN, touch or overlap only slightly, and that functional can close a real gap."]}, "run_times": {"this_property": ["r²SCAN single point with independent-particle optics (10 atoms, 7×7×7 k-mesh, 176 bands, k·p interpolation between the k-points): 1.8 min on 4 vCPUs (AMD EPYC)."]}}